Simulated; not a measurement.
{"formula": "Fr2TlGaCl6", "space_group": "Fm-3m", "property": "electric field gradients and quadrupole couplings", "method": {"name": "r²SCAN+rVV10", "program": "dft", "known_error": "In our tests on 74 crystals, 83 quadrupole couplings of various elements lay typically 10% from the measured ones, and within 25% four times in five, though small ones can be far off."}, "notes": ["The gradients are for atoms at rest. Vzz is the tensor's principal value of largest size. A coupling is the size of eQVzz/h, for the isotope's tabulated quadrupole moment Q (Stone, IAEA, INDC(NDS)-0833, 2021).", "Spin–orbit coupling is left out, which can move the gradients at and beside Tl. In our tests it moved some heavy elements' by next to nothing, and Bi's in Bi₂Se₃ by over half.", "The remaining notes are on the crystal's structure and ground state.", "Nearly all the compounds of Fr from which the hull is built are copies of like elements' compounds, so a missing competing phase is likelier than usual.", "Without spin–orbit coupling, the gap in r²SCAN+rVV10 of a halide of Tl or Pb is typically about 10% too narrow."], "values": {"sites": {"Fr": {"Vzz_1e21_V_per_m2": 0.0}, "Tl": {"Vzz_1e21_V_per_m2": 0.0}, "Ga": {"Vzz_1e21_V_per_m2": 0.0}, "Cl": {"Vzz_1e21_V_per_m2": 13.7, "asymmetry": 0.0, "Vzz_axis": "along ⟨100⟩ (towards a neighbouring Ga)", "isotope": "35Cl", "quadrupole_coupling_size_MHz": 27.1, "highest_NQR_line_MHz": 13.5}}}, "structure": {"cell": {"a": 10.752}, "sites": [["Fr", "8c", 0.25, 0.25, 0.25], ["Tl", "4a", 0, 0, 0], ["Ga", "4b", 0.5, 0.5, 0.5], ["Cl", "24e", 0.2792, 0, 0]], "relaxed_in": "r²SCAN+rVV10", "starting_structure": "a guess, made by putting other elements into another crystal's structure, with its cell estimated from like compounds, by learned potentials and a fit to DFT's volumes"}, "ground_state": {"method": "r²SCAN+rVV10", "program": "dft", "energy_above_hull_meV_per_atom": 21, "magnetic_order": "none"}, "notes_on_the_results": {"notes": ["Among the atoms of Cl, Vzz lies along 3 different directions.", "By Löwdin's projections, Cl's p orbital along the axis of Vzz holds 1.65 electrons, and the two across it 1.93 each on average. These counts move charge from anions to cations, so they compare only between sites with like neighbours, and to about 0.03 electron. In our tests such counts followed large changes of a gradient, but not always those of about 10%."]}, "run_times": {"this_property": ["r²SCAN+rVV10 single point with electric field gradients (10 atoms, 5×5×5 k-mesh): 9 s on 4 vCPUs (AMD EPYC).", "r²SCAN+rVV10 single point (10 atoms, 5×5×5 k-mesh): 10 s on 4 vCPUs (AMD EPYC).", "Together these used 76 vCPU-seconds."]}}